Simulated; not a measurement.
{"formula": "Co2Ni3As2", "space_group": "Ibam", "property": "orbital make-up of the electronic states", "method": {"name": "r²SCAN, with Löwdin's projections of the states", "program": "our DFT code", "known_error": "In our tests on 61 crystals, our DFT code and VASP agreed within 0.05 eV on a centre and 1 point on a share nine times in ten, but another choice of orbitals often changes a share by 10 to 60% of itself, and typically moves a centre by 0.1 eV, or by 0.3 for an early metal's d and 0.7 for a metal's p."}, "notes": ["Our DFT code projects the states on free atoms' orbitals, made orthogonal by Löwdin's method, and our own script averages over energy, so counts and shares are approximate.", "A shell's centre is the mean energy of the middle 80% of its filled states, over all its element's atoms, and its marks are the means around their 10% and 90% points. Its count includes its share of the bonds, so a formally empty shell has one too.", "Energies are from the Fermi level, and states are counted down to −12 eV, or −17 for As 4s and As 4p. A shell may have gaps between its marks, so its centre is a mean and needn't be a level. Weight in a distant band can pull a mark far out, and the centre too.", "Densities of states are of both spins, and are converged to about 5%, except beside narrow peaks and in dips. Those at the Fermi level are averaged over about 0.1 eV, so beside a steep edge they take in its tail.", "The rest of the states lies in shells that aren't named, such as most elements' outer s, or in no orbital, as between the atoms. Most metals' empty p shells aren't projected on, so their neighbours' counts and shares take in part of that weight.", "The remaining notes are on the crystal's structure and ground state.", "r²SCAN puts the magnetic metals Cr, Fe and Co too low in energy beside many of their compounds, so one that has been made can seem unstable, most of all where that element is among its competing phases.", "r²SCAN can give a metal moments that are too large, or that the real one lacks, and can choose the wrong order."], "values": {"filled_shells": {"Co 3d": {"electrons_per_atom": 7.9, "centre_eV": -2.15, "lower_mark_eV": -4.5, "upper_mark_eV": -0.6}, "Ni 3d": {"electrons_per_atom": 8.9, "centre_eV": -1.99, "lower_mark_eV": -4.1, "upper_mark_eV": -0.7}, "As 4s": {"electrons_per_atom": 1.6, "centre_eV": -12.98, "lower_mark_eV": -13.9, "upper_mark_eV": -8.4}, "As 4p": {"electrons_per_atom": 3.8, "centre_eV": -5.62, "lower_mark_eV": -7.6, "upper_mark_eV": -2.7}}, "states_at_the_fermi_level_per_eV_per_atom": 0.54, "mean_states_per_eV_per_atom_in_ranges_from_the_fermi_level": {"−1.5 to 0 eV": 1.63, "−0.3 to 0 eV": 0.57, "0 to 0.3 eV": 0.63, "0 to 1.5 eV": 0.56}, "shares_at_the_fermi_level_percent": {"Ni 3d": 45, "Co 3d": 39, "As 4p": 10, "As 4s": 2, "the rest": 5}, "states_at_the_fermi_level_per_eV_per_atom_of_its_element": {"Co 3d": 0.75, "Ni 3d": 0.57, "As 4s": 0.033, "As 4p": 0.18}}, "structure": {"cell": {"a": 5.652, "b": 11.088, "c": 5.184}, "sites": [["Co", "8g", 0, 0.231, 0.25], ["Ni", "4a", 0, 0, 0.25], ["Ni", "8j", 0.1735, 0.4069, 0], ["As", "8j", 0.2315, 0.6233, 0]], "relaxed_in": "r²SCAN", "starting_structure": "a calculated one, made by putting other elements into a structure from the Materials Project or the Crystallography Open Database and relaxing it with the learned potential PET-OMat"}, "ground_state": {"method": "r²SCAN", "program": "our DFT code", "energy_above_hull_meV_per_atom": 110, "magnetic_order": "antiferromagnetic"}, "notes_on_the_results": {"notes": ["Within 1.5 eV of the Fermi level the density of states, per eV and atom and averaged over about 0.1 eV, is highest (2.38) at −1.15 eV. Within 1.5 eV of the Fermi level it is lowest (0.32) at the upper end of that range."]}, "run_times": {"this_property": ["Our DFT code, r²SCAN single point with density of states (28 atoms, 196 k-points, 936-point k-mesh for the density of states, spin-polarised): 11 min on 16 vCPUs (Intel Xeon)."]}}